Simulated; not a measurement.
{"formula": "KCl", "space_group": "Fm-3m", "property": "relaxed structure and ground state", "method": {"name": "rVV10", "program": "VASP 6.6.1", "in_general": "The crystal is relaxed with density functional theory in VASP, a plane-wave PAW code, using rVV10, a nonlocal van der Waals functional, with spin. DFT starts from a learned potential's guess (PET-MAD or PET-OMat) where that lies near the starting structure, and from the starting structure too where the guess goes far. A few collinear magnetic orders are tried wherever a moment survives, and the relaxation keeps the starting symmetry unless such an order lowers it. All this is at 0 K, for perfectly ordered crystals, without zero-point energy, spin–orbit coupling or a Hubbard U. VASP gives the energies, forces and stresses, and our own optimiser moves the atoms and the cell, with the stress corrected for the finite cutoff."}, "structure": {"cell": {"a": 6.237}, "sites": [["K", "4a", 0, 0, 0], ["Cl", "4b", 0.5, 0.5, 0.5]], "relaxed_in": "rVV10", "starting_structure": "a measured one from the Crystallography Open Database", "before_relaxation": {"space_group": "Fm-3m", "cell": {"a": 6.288}, "sites": [["K", "4a", 0, 0, 0], ["Cl", "4b", 0.5, 0.5, 0.5]]}}, "values": {"volume_Å3_per_atom": 30.33, "density_g_per_cm3": 2.04, "formation_energy_eV_per_atom": -2.167, "band_gap_eV": 4.87, "least_direct_gap_eV": 4.87, "magnetic_order": "none"}, "measured": ["Measured at 298 K: a = 6.288 Å (Walker et al., American Mineralogist 89, 204, 2004; COD 9003112). The relaxed volume is 2.4% smaller."], "notes_on_the_results": {"notes": ["Relaxed KCl: space group Fm-3m, 2 atoms in the primitive cell, 30.33 Å³ per atom, 2.04 g/cm³", "Neighbours: K has 6 Cl at 3.12 Å [KCl₆ octahedron]. Cl has 6 K at 3.12 Å.", "Formation energy: −2.167 eV per atom, from bcc K (space group Im-3m) and Cl₂ molecules.", "Magnetism: no moments survive from a start with parallel spins.", "Band gap (rVV10): 4.87 eV, direct, at Γ."]}, "run_times": {"this_calculation": ["VASP, rVV10 single point, 2 runs (2 atoms): 7 s (4×4×4 k-mesh, spin-polarised, light settings) and 10 s (7×7×7 k-mesh) on 16 vCPUs (AMD EPYC).", "The learned potential PET-OMat, finite-difference Hessian to precondition DFT's relaxation (2 atoms): 12 s on 4 vCPUs (AMD EPYC).", "VASP, rVV10 relaxation (2 atoms, 4×4×4 k-mesh, 4 steps): 29 s on 16 vCPUs (AMD EPYC).", "VASP, rVV10 single point with band energies (2 atoms, 5×5×5 k-mesh, bands at 47 k-points): 21 s on 16 vCPUs (AMD EPYC).", "Together these used 19 vCPU-minutes."]}}